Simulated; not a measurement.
{"material": "amorphous B₀.₅Si₀.₅O₁.₀₇N₀.₄₆ on GaN", "family": "amorphous insulators on GaN and silicon carbide", "design": {"channel": "GaN", "host": "B", "guest": "Si", "share": 0.5, "nitrogen": 0.3}, "what": "one periodic stack of amorphous B₀.₅Si₀.₅O₁.₀₇N₀.₄₆ and GaN(0001), with two interfaces", "formula": "Ga120B27H18N147O63Si27", "method": "Quenched from the melt with the learned potential PET-MAD, and partly relaxed in r²SCAN with the channel's inner planes held. The barriers use this stack's line-up, HSE06 edges for the channel, and dielectric-dependent PBE0 edges for the vibrating glass. The channel is two mirrored halves, whose backs are capped with hydrogen and face each other across a gap.", "check_against_measurements": {"summary": "Barriers for holes were compared with 18 photoemission values from three groups, mostly of simple oxides on GaN. A change of insulator within one group's values was 0.63 eV off, against 1.03 eV for predicting no change, but among the metal oxides alone it was hardly better than predicting no change. Barriers for electrons failed the same check (1.6 eV off, no better than no change), and oxynitrides, the interface's own dipole and the other properties are unchecked.", "properties": {"barrier for holes": {"bar": "missed, with an error in a change of 0.63 eV, where 0.5 was allowed and predicting no change gives 1.03", "least_change_taken_as_resolved": "0.65 eV"}}, "failed": {"barrier for electrons": "an error in a change of 1.63 eV, against a bar of 0.50 and 1.60 for predicting no change"}}, "known_limit": "Against 12 measured cases on GaN and SiC, ten of this method's conduction edges were within about 0.8 eV, as often high as low. MgO's was about 3 eV too low, and that of an oxide of Al and Ti 1.5 eV too high. So a change in the barrier for electrons between insulators was no better than predicting none.", "caveats": ["By our own rule, a cell is partly crystallised if its cations' strongest Bragg peak is over half a perfect crystal's. Glassy ones have 0.15 to 0.4 of it, and some lie between.", "The hybrid's gaps of these glasses can miss those of real films by about 2 eV either way. Silica's is 9.9 eV against a measured 8.9 (Afanas'ev and Stesmans, 2000), and MgO's barriers on GaN are 2.3 eV for holes and 0.1 for electrons, against a measured 1.2 and 2.8 (Supardan and colleagues, 2019)."], "against_photoemission": "This very pair wasn't compared. In the check's SiO₂ on GaN, the barrier for holes is within 0.1 eV of the median of 2 series of measurements (whose values span 1.2 eV). Nitrogen moves the valence edge, and this design may miss by another amount.", "quench_ps": 13.8, "partly_crystallised": false, "strongest_bragg_peak_of_the_cations": 0.129, "barriers_ev": {"electrons": 3.0, "holes": 1.437}, "r2scan_gap_at_one_k_point_ev": 1.705, "largest_force_left_ev_angstrom": 0.053, "structure_from_learned_potential": {"lattice_angstrom": [[9.567, 5.524, 0.0], [-9.567, 5.524, 0.0], [0.0, 0.0, 46.222]], "sites_fractional": [["Ga", 0.005, 0.5053, 0.6093], ["Ga", 0.1798, 0.8487, 0.6088], ["Ga", 0.9936, 0.9875, 0.6082], ["Ga", 0.1626, 0.3275, 0.6072], ["Ga", 0.3326, 0.6571, 0.6061], ["Ga", 0.3166, 0.1436, 0.6089], ["Ga", 0.4985, 0.4899, 0.6063], ["Ga", 0.6821, 0.8362, 0.6043], ["Ga", 0.4867, 0.9818, 0.606], ["Ga", 0.6592, 0.3192, 0.6067], ["Ga", 0.8298, 0.655, 0.6065], ["Ga", 0.8385, 0.1702, 0.6047], ["N", 0.1698, 0.6709, 0.5942], ["N", 0.3387, 0.0002, 0.5893], ["N", 0.1577, 0.1586, 0.5942], ["N", 0.3332, 0.4901, 0.5924], ["N", 0.5071, 0.8251, 0.5934], ["N", 0.4912, 0.3204, 0.5947], ["N", 0.6638, 0.6596, 0.5936], ["N", 0.8387, 0.0055, 0.591], ["N", 0.6622, 0.1536, 0.5936], ["N", 0.8296, 0.4867, 0.5935], ["N", 0.9971, 0.8236, 0.5942], ["N", 0.0048, 0.3404, 0.5928], ["Ga", 0.1666, 0.6678, 0.5518], ["Ga", 0.3336, 0.0001, 0.5492], ["Ga", 0.1656, 0.1656, 0.5516], ["Ga", 0.3331, 0.4986, 0.5506], ["Ga", 0.5007, 0.8326, 0.5508], ["Ga", 0.498, 0.3304, 0.5515], ["Ga", 0.666, 0.6653, 0.5506], ["Ga", 0.8348, 0.0014, 0.5497], ["Ga", 0.6655, 0.1643, 0.551], ["Ga", 0.8336, 0.4977, 0.5512], ["Ga", 0.0006, 0.8325, 0.5515], ["Ga", 0.0017, 0.3358, 0.5508], ["N", 0.0, 0.5, 0.537], ["N", 0.1667, 0.8333, 0.537], ["N", 0.0, 0.0, 0.537], ["N", 0.1667, 0.3333, 0.537], ["N", 0.3333, 0.6667, 0.537], ["N", 0.3333, 0.1667, 0.537], ["N", 0.5, 0.5, 0.537], ["N", 0.6667, 0.8333, 0.537], ["N", 0.5, 0.0, 0.537], ["N", 0.6667, 0.3333, 0.537], ["N", 0.8333, 0.6667, 0.537], ["N", 0.8333, 0.1667, 0.537], ["Ga", 0.0, 0.5, 0.4946], ["Ga", 0.1667, 0.8333, 0.4946], ["Ga", 0.0, 0.0, 0.4946], ["Ga", 0.1667, 0.3333, 0.4946], ["Ga", 0.3333, 0.6667, 0.4946], ["Ga", 0.3333, 0.1667, 0.4946], ["Ga", 0.5, 0.5, 0.4946], ["Ga", 0.6667, 0.8333, 0.4946], ["Ga", 0.5, 0.0, 0.4946], ["Ga", 0.6667, 0.3333, 0.4946], ["Ga", 0.8333, 0.6667, 0.4946], ["Ga", 0.8333, 0.1667, 0.4946], ["N", 0.1667, 0.6667, 0.4808], ["N", 0.3333, 1.0, 0.4808], ["N", 0.1667, 0.1667, 0.4808], ["N", 0.3333, 0.5, 0.4808], ["N", 0.5, 0.8333, 0.4808], ["N", 0.5, 0.3333, 0.4808], ["N", 0.6667, 0.6667, 0.4808], ["N", 0.8333, 1.0, 0.4808], ["N", 0.6667, 0.1667, 0.4808], ["N", 0.8333, 0.5, 0.4808], ["N", 0.0, 0.8333, 0.4808], ["N", 1.0, 0.3333, 0.4808], ["Ga", 0.1667, 0.6667, 0.4384], ["Ga", 0.3333, 1.0, 0.4384], ["Ga", 0.1667, 0.1667, 0.4384], ["Ga", 0.3333, 0.5, 0.4384], ["Ga", 0.5, 0.8333, 0.4384], ["Ga", 0.5, 0.3333, 0.4384], ["Ga", 0.6667, 0.6667, 0.4384], ["Ga", 0.8333, 1.0, 0.4384], ["Ga", 0.6667, 0.1667, 0.4384], ["Ga", 0.8333, 0.5, 0.4384], ["Ga", 0.0, 0.8333, 0.4384], ["Ga", 1.0, 0.3333, 0.4384], ["N", 0.0, 0.5, 0.4246], ["N", 0.1667, 0.8333, 0.4246], ["N", 0.0, 0.0, 0.4246], ["N", 0.1667, 0.3333, 0.4246], ["N", 0.3333, 0.6667, 0.4246], ["N", 0.3333, 0.1667, 0.4246], ["N", 0.5, 0.5, 0.4246], ["N", 0.6667, 0.8333, 0.4246], ["N", 0.5, 0.0, 0.4246], ["N", 0.6667, 0.3333, 0.4246], ["N", 0.8333, 0.6667, 0.4246], ["N", 0.8333, 0.1667, 0.4246], ["Ga", 0.0, 0.5, 0.3823], ["Ga", 0.1667, 0.8333, 0.3823], ["Ga", 0.0, 0.0, 0.3823], ["Ga", 0.1667, 0.3333, 0.3823], ["Ga", 0.3333, 0.6667, 0.3823], ["Ga", 0.3333, 0.1667, 0.3823], ["Ga", 0.5, 0.5, 0.3823], ["Ga", 0.6667, 0.8333, 0.3823], ["Ga", 0.5, 0.0, 0.3823], ["Ga", 0.6667, 0.3333, 0.3823], ["Ga", 0.8333, 0.6667, 0.3823], ["Ga", 0.8333, 0.1667, 0.3823], ["N", 0.1667, 0.6667, 0.3684], ["N", 0.3333, 1.0, 0.3684], ["N", 0.1667, 0.1667, 0.3684], ["N", 0.3333, 0.5, 0.3684], ["N", 0.5, 0.8333, 0.3684], ["N", 0.5, 0.3333, 0.3684], ["N", 0.6667, 0.6667, 0.3684], ["N", 0.8333, 1.0, 0.3684], ["N", 0.6667, 0.1667, 0.3684], ["N", 0.8333, 0.5, 0.3684], ["N", 0.0, 0.8333, 0.3684], ["N", 1.0, 0.3333, 0.3684], ["H", 0.3333, 1.0, 0.3463], ["H", 0.1667, 0.1667, 0.3463], ["H", 0.3333, 0.5, 0.3463], ["H", 0.5, 0.8333, 0.3463], ["H", 0.6667, 0.6667, 0.3463], ["H", 0.6667, 0.1667, 0.3463], ["H", 0.8333, 0.5, 0.3463], ["H", 0.0, 0.8333, 0.3463], ["H", 1.0, 0.3333, 0.3463], ["Ga", 0.9871, 0.494, 0.9983], ["Ga", 0.1685, 0.8369, 0.0009], ["Ga", 0.0072, 0.0151, 0.0002], ["Ga", 0.1649, 0.3277, 0.0053], ["Ga", 0.3307, 0.6726, 0.0022], ["Ga", 0.3419, 0.1773, 0.0002], ["Ga", 0.5008, 0.5032, 0.0007], ["Ga", 0.6633, 0.8388, 0.9984], ["Ga", 0.5014, 0.002, 0.9957], ["Ga", 0.6705, 0.3408, 0.9987], ["Ga", 0.8327, 0.672, 0.0067], ["Ga", 0.8301, 0.1668, 0.0019], ["N", 0.1554, 0.662, 0.0136], ["N", 0.3384, 0.0048, 0.0124], ["N", 0.1759, 0.1701, 0.0169], ["N", 0.3313, 0.5024, 0.0129], ["N", 0.5011, 0.8403, 0.0143], ["N", 0.5057, 0.3409, 0.0158], ["N", 0.6658, 0.674, 0.0134], ["N", 0.8332, 0.0001, 0.0136], ["N", 0.6626, 0.1695, 0.013], ["N", 0.832, 0.5064, 0.0155], ["N", 0.0002, 0.8421, 0.0133], ["N", 0.0015, 0.3349, 0.0142], ["Ga", 0.164, 0.6653, 0.0559], ["Ga", 0.3359, 0.0015, 0.0552], ["Ga", 0.1685, 0.1664, 0.0579], ["Ga", 0.334, 0.501, 0.0565], ["Ga", 0.5013, 0.8361, 0.056], ["Ga", 0.5011, 0.3338, 0.0566], ["Ga", 0.6652, 0.6678, 0.0566], ["Ga", 0.833, 0.9993, 0.0559], ["Ga", 0.6644, 0.1666, 0.0554], ["Ga", 0.8328, 0.4988, 0.0571], ["Ga", 0.0016, 0.836, 0.0567], ["Ga", 0.9995, 0.3339, 0.0567], ["N", 0.0, 0.5, 0.07], ["N", 0.1667, 0.8333, 0.07], ["N", 0.0, 0.0, 0.07], ["N", 0.1667, 0.3333, 0.07], ["N", 0.3333, 0.6667, 0.07], ["N", 0.3333, 0.1667, 0.07], ["N", 0.5, 0.5, 0.07], ["N", 0.6667, 0.8333, 0.07], ["N", 0.5, 0.0, 0.07], ["N", 0.6667, 0.3333, 0.07], ["N", 0.8333, 0.6667, 0.07], ["N", 0.8333, 0.1667, 0.07], ["Ga", 0.0, 0.5, 0.1124], ["Ga", 0.1667, 0.8333, 0.1124], ["Ga", 0.0, 0.0, 0.1124], ["Ga", 0.1667, 0.3333, 0.1124], ["Ga", 0.3333, 0.6667, 0.1124], ["Ga", 0.3333, 0.1667, 0.1124], ["Ga", 0.5, 0.5, 0.1124], ["Ga", 0.6667, 0.8333, 0.1124], ["Ga", 0.5, 0.0, 0.1124], ["Ga", 0.6667, 0.3333, 0.1124], ["Ga", 0.8333, 0.6667, 0.1124], ["Ga", 0.8333, 0.1667, 0.1124], ["N", 0.1667, 0.6667, 0.1262], ["N", 0.3333, 1.0, 0.1262], ["N", 0.1667, 0.1667, 0.1262], ["N", 0.3333, 0.5, 0.1262], ["N", 0.5, 0.8333, 0.1262], ["N", 0.5, 0.3333, 0.1262], ["N", 0.6667, 0.6667, 0.1262], ["N", 0.8333, 1.0, 0.1262], ["N", 0.6667, 0.1667, 0.1262], ["N", 0.8333, 0.5, 0.1262], ["N", 0.0, 0.8333, 0.1262], ["N", 1.0, 0.3333, 0.1262], ["Ga", 0.1667, 0.6667, 0.1686], ["Ga", 0.3333, 1.0, 0.1686], ["Ga", 0.1667, 0.1667, 0.1686], ["Ga", 0.3333, 0.5, 0.1686], ["Ga", 0.5, 0.8333, 0.1686], ["Ga", 0.5, 0.3333, 0.1686], ["Ga", 0.6667, 0.6667, 0.1686], ["Ga", 0.8333, 1.0, 0.1686], ["Ga", 0.6667, 0.1667, 0.1686], ["Ga", 0.8333, 0.5, 0.1686], ["Ga", 0.0, 0.8333, 0.1686], ["Ga", 1.0, 0.3333, 0.1686], ["N", 0.0, 0.5, 0.1824], ["N", 0.1667, 0.8333, 0.1824], ["N", 0.0, 0.0, 0.1824], ["N", 0.1667, 0.3333, 0.1824], ["N", 0.3333, 0.6667, 0.1824], ["N", 0.3333, 0.1667, 0.1824], ["N", 0.5, 0.5, 0.1824], ["N", 0.6667, 0.8333, 0.1824], ["N", 0.5, 0.0, 0.1824], ["N", 0.6667, 0.3333, 0.1824], ["N", 0.8333, 0.6667, 0.1824], ["N", 0.8333, 0.1667, 0.1824], ["Ga", 0.0, 0.5, 0.2248], ["Ga", 0.1667, 0.8333, 0.2248], ["Ga", 0.0, 0.0, 0.2248], ["Ga", 0.1667, 0.3333, 0.2248], ["Ga", 0.3333, 0.6667, 0.2248], ["Ga", 0.3333, 0.1667, 0.2248], ["Ga", 0.5, 0.5, 0.2248], ["Ga", 0.6667, 0.8333, 0.2248], ["Ga", 0.5, 0.0, 0.2248], ["Ga", 0.6667, 0.3333, 0.2248], ["Ga", 0.8333, 0.6667, 0.2248], ["Ga", 0.8333, 0.1667, 0.2248], ["N", 0.1667, 0.6667, 0.2386], ["N", 0.3333, 1.0, 0.2386], ["N", 0.1667, 0.1667, 0.2386], ["N", 0.3333, 0.5, 0.2386], ["N", 0.5, 0.8333, 0.2386], ["N", 0.5, 0.3333, 0.2386], ["N", 0.6667, 0.6667, 0.2386], ["N", 0.8333, 1.0, 0.2386], ["N", 0.6667, 0.1667, 0.2386], ["N", 0.8333, 0.5, 0.2386], ["N", 0.0, 0.8333, 0.2386], ["N", 1.0, 0.3333, 0.2386], ["H", 0.3333, 1.0, 0.2607], ["H", 0.1667, 0.1667, 0.2607], ["H", 0.3333, 0.5, 0.2607], ["H", 0.5, 0.8333, 0.2607], ["H", 0.6667, 0.6667, 0.2607], ["H", 0.6667, 0.1667, 0.2607], ["H", 0.8333, 0.5, 0.2607], ["H", 0.0, 0.8333, 0.2607], ["H", 1.0, 0.3333, 0.2607], ["O", 0.189, 0.1337, 0.8063], ["O", 0.2113, 0.0764, 0.9266], ["N", 0.0923, 0.7078, 0.8293], ["B", 0.9596, 0.2318, 0.8539], ["B", 0.6106, 0.3578, 0.7154], ["O", 0.8311, 0.1713, 0.9631], ["Si", 0.1122, 0.7487, 0.7917], ["O", 0.5988, 0.234, 0.7241], ["O", 0.186, 0.8311, 0.6853], ["Si", 0.835, 0.0284, 0.7982], ["O", 0.1849, 0.3436, 0.6472], ["O", 0.6957, 0.136, 0.6738], ["O", 0.3467, 0.7564, 0.6948], ["O", 0.229, 0.9134, 0.7876], ["O", 0.8862, 0.4943, 0.8611], ["O", 0.8395, 0.8911, 0.6376], ["O", 0.7392, 0.2825, 0.8794], ["B", 0.2113, 0.7321, 0.6974], ["B", 0.4603, 0.2343, 0.89], ["Si", 0.4112, 0.7128, 0.8775], ["Si", 0.1001, 0.1297, 0.8346], ["Si", 0.7778, 0.8183, 0.7121], ["O", 0.2776, 0.7301, 0.8654], ["O", 0.9036, 0.1497, 0.8773], ["O", 0.7717, 0.3005, 0.7786], ["O", 0.1797, 0.5438, 0.8326], ["B", 0.478, 0.43, 0.6802], ["N", 0.1439, 0.0469, 0.8594], ["Si", 0.9476, 0.6567, 0.8512], ["B", 0.5026, 0.0871, 0.9326], ["Si", 0.6269, 0.2619, 0.7944], ["Si", 0.8373, 0.0086, 0.8958], ["O", 0.6933, 0.98, 0.9104], ["Si", 0.4988, 0.0664, 0.7165], ["N", 0.4495, 0.072, 0.6817], ["Si", 0.2036, 0.4483, 0.8566], ["Si", 0.5035, 0.4977, 0.8713], ["O", 0.8903, 0.2186, 0.6432], ["O", 0.11, 0.4481, 0.8841], ["Si", 0.2963, 0.9566, 0.6623], ["Si", 0.5988, 0.4879, 0.76], ["O", 0.5124, 0.4887, 0.9615], ["O", 0.302, 0.1643, 0.7626], ["Si", 0.0926, 0.1201, 0.9331], ["Si", 0.1073, 0.3854, 0.9157], ["B", 0.2938, 0.4598, 0.7695], ["O", 0.4611, 0.4472, 0.6501], ["Si", 0.9749, 0.52, 0.6815], ["N", 0.3688, 0.8804, 0.6405], ["O", 0.6378, 0.8347, 0.9593], ["O", 0.3416, 0.7389, 0.9661], ["N", 0.5269, 0.0081, 0.9508], ["B", 0.9083, 0.6422, 0.9116], ["O", 0.6812, 0.4716, 0.7328], ["O", 0.6776, 0.9729, 0.8103], ["B", 0.6765, 0.5709, 0.8328], ["Si", 0.5752, 0.8898, 0.9346], ["O", 0.8658, 0.5746, 0.6883], ["O", 0.5787, 0.373, 0.784], ["O", 0.1604, 0.2736, 0.9181], ["Si", 0.3508, 0.7064, 0.7798], ["Si", 0.343, 0.044, 0.7693], ["O", 0.6948, 0.6387, 0.7747], ["O", 0.8879, 0.167, 0.778], ["O", 0.8929, 0.3492, 0.6861], ["O", 0.4941, 0.0052, 0.8439], ["N", 0.6441, 0.2494, 0.831], ["O", 0.4629, 0.8048, 0.7558], ["N", 0.8205, 0.964, 0.6898], ["B", 0.8826, 0.2859, 0.7703], ["B", 0.5738, 0.1558, 0.6649], ["O", 0.0652, 0.127, 0.9671], ["O", 0.5511, 0.3721, 0.6905], ["O", 0.3616, 0.569, 0.7884], ["O", 0.4923, 0.1109, 0.786], ["O", 0.2088, 0.5133, 0.9366], ["B", 0.1899, 0.6652, 0.8423], ["O", 0.1651, 0.8659, 0.9627], ["O", 0.9462, 0.0088, 0.9188], ["B", 0.3627, 0.4793, 0.7248], ["N", 0.211, 0.0072, 0.6396], ["O", 0.5808, 0.8656, 0.6646], ["N", 0.5959, 0.9807, 0.7192], ["O", 0.9353, 0.0512, 0.8254], ["N", 0.9021, 0.4257, 0.9621], ["O", 0.4722, 0.3619, 0.8924], ["O", 0.5408, 0.808, 0.8556], ["B", 0.841, 0.2465, 0.6662], ["N", 0.9334, 0.722, 0.8847], ["O", 0.7767, 0.5855, 0.6428], ["Si", 0.4107, 0.7802, 0.6616], ["B", 0.7628, 0.2764, 0.8491], ["Si", 0.1223, 0.5326, 0.742], ["B", 0.8177, 0.4227, 0.8865], ["B", 0.0992, 0.7724, 0.9418], ["O", 0.3661, 0.9938, 0.7378], ["O", 0.9576, 0.7183, 0.9372], ["N", 0.4188, 0.1563, 0.8625], ["N", 0.7784, 0.7367, 0.6809], ["O", 0.4533, 0.4677, 0.7457], ["N", 0.179, 0.6599, 0.7708], ["N", 0.1093, 0.2814, 0.8456], ["O", 0.8767, 0.2708, 0.8387], ["Si", 0.8501, 0.7727, 0.7693], ["B", 0.3443, 0.1541, 0.9364], ["O", 0.984, 0.3902, 0.7535], ["N", 0.3705, 0.5376, 0.8712], ["N", 0.8284, 0.4915, 0.9137], ["O", 0.0316, 0.5507, 0.6488], ["N", 0.1013, 0.5971, 0.709], ["Si", 0.7942, 0.7373, 0.8728], ["B", 0.7942, 0.4368, 0.945], ["O", 0.232, 0.327, 0.7795], ["N", 0.5462, 0.4784, 0.8372], ["N", 0.4564, 0.1569, 0.9163], ["N", 0.3942, 0.2343, 0.9615], ["O", 0.8428, 0.906, 0.781], ["B", 0.5249, 0.3738, 0.9578], ["B", 0.8167, 0.866, 0.6663], ["Si", 0.5347, 0.8986, 0.8287], ["O", 0.9454, 0.3043, 0.9237], ["O", 0.6419, 0.6288, 0.8868], ["B", 0.5189, 0.137, 0.8452], ["O", 0.8091, 0.8872, 0.8729], ["O", 0.1661, 0.7214, 0.9245], ["O", 0.4, 0.8024, 0.8087], ["N", 0.3827, 0.4661, 0.6945], ["B", 0.276, 0.0897, 0.8603], ["O", 0.6014, 0.2457, 0.6442], ["B", 0.8919, 0.2976, 0.9507], ["Si", 0.2844, 0.6829, 0.9346], ["Si", 0.3222, 0.4736, 0.6597], ["O", 0.8803, 0.8077, 0.7352], ["B", 0.5603, 0.8531, 0.7349], ["N", 0.2573, 0.4934, 0.7405], ["B", 0.2425, 0.2117, 0.7823], ["Si", 0.6794, 0.9851, 0.6877], ["N", 0.4338, 0.7626, 0.9133], ["N", 0.3555, 0.6264, 0.646], ["B", 0.8075, 0.6296, 0.6702], ["N", 0.6615, 0.3837, 0.9584], ["O", 0.9651, 0.7345, 0.7811], ["O", 0.6302, 0.7812, 0.7283], ["N", 0.8109, 0.6788, 0.8372]]}, "structure_after_r2scan": {"lattice_angstrom": [[9.567, 5.524, 0.0], [-9.567, 5.524, 0.0], [0.0, 0.0, 46.222]], "sites_fractional": [["Ga", 0.0045, 0.5053, 0.6096], ["Ga", 0.1781, 0.8482, 0.6085], ["Ga", 0.9947, 0.9888, 0.609], ["Ga", 0.1636, 0.3291, 0.6071], ["Ga", 0.3331, 0.6582, 0.6062], ["Ga", 0.316, 0.1435, 0.6089], ["Ga", 0.4987, 0.4909, 0.6064], ["Ga", 0.6817, 0.8376, 0.6044], ["Ga", 0.4863, 0.9822, 0.6061], ["Ga", 0.658, 0.3191, 0.6066], ["Ga", 0.8306, 0.6565, 0.6068], ["Ga", 0.8386, 0.1718, 0.6048], ["N", 0.1696, 0.6709, 0.5943], ["N", 0.3383, 0.0001, 0.5893], ["N", 0.1583, 0.1597, 0.5943], ["N", 0.3338, 0.4916, 0.5923], ["N", 0.5066, 0.8258, 0.5933], ["N", 0.491, 0.3215, 0.5945], ["N", 0.6647, 0.6612, 0.5937], ["N", 0.8391, 0.0068, 0.5912], ["N", 0.6618, 0.154, 0.5936], ["N", 0.8293, 0.4874, 0.5939], ["N", 0.9967, 0.8249, 0.594], ["N", 0.0054, 0.3412, 0.5928], ["Ga", 0.1664, 0.6677, 0.5518], ["Ga", 0.3337, 0.0002, 0.5492], ["Ga", 0.1654, 0.1656, 0.5517], ["Ga", 0.3332, 0.4987, 0.5506], ["Ga", 0.5007, 0.8328, 0.5508], ["Ga", 0.4978, 0.3306, 0.5515], ["Ga", 0.6661, 0.6655, 0.5507], ["Ga", 0.835, 0.0018, 0.5499], ["Ga", 0.6654, 0.1643, 0.5511], ["Ga", 0.8336, 0.4978, 0.5514], ["Ga", 0.0003, 0.8327, 0.5515], ["Ga", 0.0018, 0.3359, 0.5509], ["N", 0.0, 0.5, 0.537], ["N", 0.1667, 0.8333, 0.537], ["N", 0.0, 0.0, 0.537], ["N", 0.1667, 0.3333, 0.537], ["N", 0.3333, 0.6667, 0.537], ["N", 0.3333, 0.1667, 0.537], ["N", 0.5, 0.5, 0.537], ["N", 0.6667, 0.8333, 0.537], ["N", 0.5, 0.0, 0.537], ["N", 0.6667, 0.3333, 0.537], ["N", 0.8333, 0.6667, 0.537], ["N", 0.8333, 0.1667, 0.537], ["Ga", 0.0, 0.5, 0.4946], ["Ga", 0.1667, 0.8333, 0.4946], ["Ga", 0.0, 0.0, 0.4946], ["Ga", 0.1667, 0.3333, 0.4946], ["Ga", 0.3333, 0.6667, 0.4946], ["Ga", 0.3333, 0.1667, 0.4946], ["Ga", 0.5, 0.5, 0.4946], ["Ga", 0.6667, 0.8333, 0.4946], ["Ga", 0.5, 0.0, 0.4946], ["Ga", 0.6667, 0.3333, 0.4946], ["Ga", 0.8333, 0.6667, 0.4946], ["Ga", 0.8333, 0.1667, 0.4946], ["N", 0.1667, 0.6667, 0.4808], ["N", 0.3333, 1.0, 0.4808], ["N", 0.1667, 0.1667, 0.4808], ["N", 0.3333, 0.5, 0.4808], ["N", 0.5, 0.8333, 0.4808], ["N", 0.5, 0.3333, 0.4808], ["N", 0.6667, 0.6667, 0.4808], ["N", 0.8333, 1.0, 0.4808], ["N", 0.6667, 0.1667, 0.4808], ["N", 0.8333, 0.5, 0.4808], ["N", 0.0, 0.8333, 0.4808], ["N", 1.0, 0.3333, 0.4808], ["Ga", 0.1667, 0.6667, 0.4384], ["Ga", 0.3333, 1.0, 0.4384], ["Ga", 0.1667, 0.1667, 0.4384], ["Ga", 0.3333, 0.5, 0.4384], ["Ga", 0.5, 0.8333, 0.4384], ["Ga", 0.5, 0.3333, 0.4384], ["Ga", 0.6667, 0.6667, 0.4384], ["Ga", 0.8333, 1.0, 0.4384], ["Ga", 0.6667, 0.1667, 0.4384], ["Ga", 0.8333, 0.5, 0.4384], ["Ga", 0.0, 0.8333, 0.4384], ["Ga", 1.0, 0.3333, 0.4384], ["N", 0.0, 0.5, 0.4246], ["N", 0.1667, 0.8333, 0.4246], ["N", 0.0, 0.0, 0.4246], ["N", 0.1667, 0.3333, 0.4246], ["N", 0.3333, 0.6667, 0.4246], ["N", 0.3333, 0.1667, 0.4246], ["N", 0.5, 0.5, 0.4246], ["N", 0.6667, 0.8333, 0.4246], ["N", 0.5, 0.0, 0.4246], ["N", 0.6667, 0.3333, 0.4246], ["N", 0.8333, 0.6667, 0.4246], ["N", 0.8333, 0.1667, 0.4246], ["Ga", 0.0, 0.5, 0.3823], ["Ga", 0.1667, 0.8333, 0.3823], ["Ga", 0.0, 0.0, 0.3823], ["Ga", 0.1667, 0.3333, 0.3823], ["Ga", 0.3333, 0.6667, 0.3823], ["Ga", 0.3333, 0.1667, 0.3823], ["Ga", 0.5, 0.5, 0.3823], ["Ga", 0.6667, 0.8333, 0.3823], ["Ga", 0.5, 0.0, 0.3823], ["Ga", 0.6667, 0.3333, 0.3823], ["Ga", 0.8333, 0.6667, 0.3823], ["Ga", 0.8333, 0.1667, 0.3823], ["N", 0.1667, 0.6667, 0.3684], ["N", 0.3333, 1.0, 0.3684], ["N", 0.1667, 0.1667, 0.3684], ["N", 0.3333, 0.5, 0.3684], ["N", 0.5, 0.8333, 0.3684], ["N", 0.5, 0.3333, 0.3684], ["N", 0.6667, 0.6667, 0.3684], ["N", 0.8333, 1.0, 0.3684], ["N", 0.6667, 0.1667, 0.3684], ["N", 0.8333, 0.5, 0.3684], ["N", 0.0, 0.8333, 0.3684], ["N", 1.0, 0.3333, 0.3684], ["H", 0.3333, 1.0, 0.3463], ["H", 0.1667, 0.1667, 0.3463], ["H", 0.3333, 0.5, 0.3463], ["H", 0.5, 0.8333, 0.3463], ["H", 0.6667, 0.6667, 0.3463], ["H", 0.6667, 0.1667, 0.3463], ["H", 0.8333, 0.5, 0.3463], ["H", 0.0, 0.8333, 0.3463], ["H", 1.0, 0.3333, 0.3463], ["Ga", 0.9869, 0.4935, 0.9985], ["Ga", 0.1686, 0.8378, 0.0006], ["Ga", 0.0086, 0.018, 0.0004], ["Ga", 0.1618, 0.3215, 0.0021], ["Ga", 0.3292, 0.6717, 0.0016], ["Ga", 0.3422, 0.1771, 0.0003], ["Ga", 0.4994, 0.5026, 0.0002], ["Ga", 0.6619, 0.8386, 0.9979], ["Ga", 0.5006, 0.0021, 0.9953], ["Ga", 0.671, 0.341, 0.9985], ["Ga", 0.8324, 0.6725, 0.0059], ["Ga", 0.8297, 0.1676, 0.0014], ["N", 0.1552, 0.6631, 0.0136], ["N", 0.3384, 0.0047, 0.0126], ["N", 0.1764, 0.1691, 0.0172], ["N", 0.3283, 0.4998, 0.012], ["N", 0.5, 0.8397, 0.0141], ["N", 0.5064, 0.3415, 0.0157], ["N", 0.6648, 0.674, 0.0131], ["N", 0.8331, 0.0006, 0.0131], ["N", 0.6625, 0.1696, 0.013], ["N", 0.8317, 0.507, 0.0154], ["N", 0.9996, 0.843, 0.0132], ["N", 0.0019, 0.3341, 0.014], ["Ga", 0.164, 0.6655, 0.0558], ["Ga", 0.3361, 0.0017, 0.0552], ["Ga", 0.1687, 0.1669, 0.0579], ["Ga", 0.3326, 0.4997, 0.0557], ["Ga", 0.5009, 0.8361, 0.0558], ["Ga", 0.5012, 0.3339, 0.0564], ["Ga", 0.665, 0.6678, 0.0563], ["Ga", 0.8328, 0.9994, 0.0556], ["Ga", 0.6643, 0.1665, 0.0553], ["Ga", 0.8326, 0.4991, 0.057], ["Ga", 0.0013, 0.836, 0.0564], ["Ga", 0.0004, 0.3338, 0.0562], ["N", 0.0, 0.5, 0.07], ["N", 0.1667, 0.8333, 0.07], ["N", 0.0, 0.0, 0.07], ["N", 0.1667, 0.3333, 0.07], ["N", 0.3333, 0.6667, 0.07], ["N", 0.3333, 0.1667, 0.07], ["N", 0.5, 0.5, 0.07], ["N", 0.6667, 0.8333, 0.07], ["N", 0.5, 0.0, 0.07], ["N", 0.6667, 0.3333, 0.07], ["N", 0.8333, 0.6667, 0.07], ["N", 0.8333, 0.1667, 0.07], ["Ga", 0.0, 0.5, 0.1124], ["Ga", 0.1667, 0.8333, 0.1124], ["Ga", 0.0, 0.0, 0.1124], ["Ga", 0.1667, 0.3333, 0.1124], ["Ga", 0.3333, 0.6667, 0.1124], ["Ga", 0.3333, 0.1667, 0.1124], ["Ga", 0.5, 0.5, 0.1124], ["Ga", 0.6667, 0.8333, 0.1124], ["Ga", 0.5, 0.0, 0.1124], ["Ga", 0.6667, 0.3333, 0.1124], ["Ga", 0.8333, 0.6667, 0.1124], ["Ga", 0.8333, 0.1667, 0.1124], ["N", 0.1667, 0.6667, 0.1262], ["N", 0.3333, 1.0, 0.1262], ["N", 0.1667, 0.1667, 0.1262], ["N", 0.3333, 0.5, 0.1262], ["N", 0.5, 0.8333, 0.1262], ["N", 0.5, 0.3333, 0.1262], ["N", 0.6667, 0.6667, 0.1262], ["N", 0.8333, 1.0, 0.1262], ["N", 0.6667, 0.1667, 0.1262], ["N", 0.8333, 0.5, 0.1262], ["N", 0.0, 0.8333, 0.1262], ["N", 1.0, 0.3333, 0.1262], ["Ga", 0.1667, 0.6667, 0.1686], ["Ga", 0.3333, 1.0, 0.1686], ["Ga", 0.1667, 0.1667, 0.1686], ["Ga", 0.3333, 0.5, 0.1686], ["Ga", 0.5, 0.8333, 0.1686], ["Ga", 0.5, 0.3333, 0.1686], ["Ga", 0.6667, 0.6667, 0.1686], ["Ga", 0.8333, 1.0, 0.1686], ["Ga", 0.6667, 0.1667, 0.1686], ["Ga", 0.8333, 0.5, 0.1686], ["Ga", 0.0, 0.8333, 0.1686], ["Ga", 1.0, 0.3333, 0.1686], ["N", 0.0, 0.5, 0.1824], ["N", 0.1667, 0.8333, 0.1824], ["N", 0.0, 0.0, 0.1824], ["N", 0.1667, 0.3333, 0.1824], ["N", 0.3333, 0.6667, 0.1824], ["N", 0.3333, 0.1667, 0.1824], ["N", 0.5, 0.5, 0.1824], ["N", 0.6667, 0.8333, 0.1824], ["N", 0.5, 0.0, 0.1824], ["N", 0.6667, 0.3333, 0.1824], ["N", 0.8333, 0.6667, 0.1824], ["N", 0.8333, 0.1667, 0.1824], ["Ga", 0.0, 0.5, 0.2248], ["Ga", 0.1667, 0.8333, 0.2248], ["Ga", 0.0, 0.0, 0.2248], ["Ga", 0.1667, 0.3333, 0.2248], ["Ga", 0.3333, 0.6667, 0.2248], ["Ga", 0.3333, 0.1667, 0.2248], ["Ga", 0.5, 0.5, 0.2248], ["Ga", 0.6667, 0.8333, 0.2248], ["Ga", 0.5, 0.0, 0.2248], ["Ga", 0.6667, 0.3333, 0.2248], ["Ga", 0.8333, 0.6667, 0.2248], ["Ga", 0.8333, 0.1667, 0.2248], ["N", 0.1667, 0.6667, 0.2386], ["N", 0.3333, 1.0, 0.2386], ["N", 0.1667, 0.1667, 0.2386], ["N", 0.3333, 0.5, 0.2386], ["N", 0.5, 0.8333, 0.2386], ["N", 0.5, 0.3333, 0.2386], ["N", 0.6667, 0.6667, 0.2386], ["N", 0.8333, 1.0, 0.2386], ["N", 0.6667, 0.1667, 0.2386], ["N", 0.8333, 0.5, 0.2386], ["N", 0.0, 0.8333, 0.2386], ["N", 1.0, 0.3333, 0.2386], ["H", 0.3333, 1.0, 0.2607], ["H", 0.1667, 0.1667, 0.2607], ["H", 0.3333, 0.5, 0.2607], ["H", 0.5, 0.8333, 0.2607], ["H", 0.6667, 0.6667, 0.2607], ["H", 0.6667, 0.1667, 0.2607], ["H", 0.8333, 0.5, 0.2607], ["H", 0.0, 0.8333, 0.2607], ["H", 1.0, 0.3333, 0.2607], ["O", 0.146, 0.1154, 0.8013], ["O", 0.205, 0.0821, 0.927], ["N", 0.0884, 0.7058, 0.8291], ["B", 0.9561, 0.2295, 0.8536], ["B", 0.6138, 0.3628, 0.7152], ["O", 0.8313, 0.1723, 0.9627], ["Si", 0.1105, 0.748, 0.7916], ["O", 0.5949, 0.2363, 0.7239], ["O", 0.186, 0.8282, 0.685], ["Si", 0.828, 0.0274, 0.799], ["O", 0.1867, 0.3466, 0.6469], ["O", 0.6914, 0.1397, 0.6736], ["O", 0.3496, 0.7578, 0.6947], ["O", 0.2273, 0.913, 0.7874], ["O", 0.8837, 0.4962, 0.8611], ["O", 0.846, 0.9015, 0.6385], ["O", 0.7356, 0.2841, 0.8792], ["B", 0.2135, 0.731, 0.6974], ["B", 0.4567, 0.2374, 0.8896], ["Si", 0.4074, 0.7138, 0.8772], ["Si", 0.0897, 0.1265, 0.833], ["Si", 0.7819, 0.8301, 0.7129], ["O", 0.2724, 0.7281, 0.8652], ["O", 0.9038, 0.1534, 0.8781], ["O", 0.7703, 0.2973, 0.7778], ["O", 0.1792, 0.5442, 0.8315], ["B", 0.4806, 0.4335, 0.6799], ["N", 0.1435, 0.0445, 0.8556], ["Si", 0.9448, 0.6587, 0.8514], ["B", 0.4987, 0.0904, 0.9326], ["Si", 0.6269, 0.2611, 0.7939], ["Si", 0.8355, 0.014, 0.8969], ["O", 0.6894, 0.9845, 0.9105], ["Si", 0.4951, 0.0693, 0.7165], ["N", 0.4452, 0.0746, 0.6816], ["Si", 0.2013, 0.4482, 0.8557], ["Si", 0.5011, 0.5003, 0.8713], ["O", 0.8865, 0.2287, 0.6431], ["O", 0.1042, 0.4489, 0.8826], ["Si", 0.294, 0.9557, 0.6623], ["Si", 0.6022, 0.4892, 0.7597], ["O", 0.5123, 0.4874, 0.9613], ["O", 0.3014, 0.1657, 0.7633], ["Si", 0.0927, 0.1335, 0.9336], ["Si", 0.1036, 0.3912, 0.9144], ["B", 0.3008, 0.4652, 0.7702], ["O", 0.4627, 0.4509, 0.6497], ["Si", 0.976, 0.5255, 0.6818], ["N", 0.3713, 0.8834, 0.6407], ["O", 0.6333, 0.8364, 0.9589], ["O", 0.3361, 0.7408, 0.966], ["N", 0.5237, 0.0112, 0.9508], ["B", 0.906, 0.6431, 0.912], ["O", 0.6876, 0.4755, 0.7326], ["O", 0.6685, 0.9734, 0.8093], ["B", 0.6742, 0.5746, 0.8329], ["Si", 0.5707, 0.8927, 0.9344], ["O", 0.876, 0.5902, 0.6889], ["O", 0.5823, 0.3748, 0.7837], ["O", 0.1604, 0.2821, 0.917], ["Si", 0.3504, 0.7109, 0.7797], ["Si", 0.3408, 0.044, 0.7692], ["O", 0.696, 0.6407, 0.7739], ["O", 0.8857, 0.1634, 0.7777], ["O", 0.8833, 0.3549, 0.6862], ["O", 0.4892, 0.0075, 0.8439], ["N", 0.6433, 0.2494, 0.8305], ["O", 0.4605, 0.8098, 0.7555], ["N", 0.8232, 0.9748, 0.6905], ["B", 0.8815, 0.2826, 0.77], ["B", 0.5685, 0.1583, 0.6648], ["O", 0.0742, 0.1519, 0.9682], ["O", 0.5585, 0.3809, 0.6899], ["O", 0.3704, 0.5788, 0.7878], ["O", 0.4909, 0.111, 0.7855], ["O", 0.2035, 0.5192, 0.9354], ["B", 0.1859, 0.6632, 0.8419], ["O", 0.1612, 0.8722, 0.9628], ["O", 0.9426, 0.0194, 0.9213], ["B", 0.3639, 0.4778, 0.725], ["N", 0.2079, 0.0046, 0.6391], ["O", 0.5843, 0.872, 0.6647], ["N", 0.5942, 0.9861, 0.7192], ["O", 0.9199, 0.0538, 0.8279], ["N", 0.9001, 0.4256, 0.9624], ["O", 0.4677, 0.364, 0.8925], ["O", 0.5372, 0.8107, 0.8554], ["B", 0.8345, 0.2526, 0.6663], ["N", 0.9311, 0.7231, 0.8852], ["O", 0.7837, 0.5979, 0.6437], ["Si", 0.4141, 0.7837, 0.6618], ["B", 0.7603, 0.2767, 0.849], ["Si", 0.123, 0.5295, 0.7422], ["B", 0.8145, 0.4235, 0.8864], ["B", 0.0959, 0.7781, 0.9418], ["O", 0.3612, 0.9951, 0.7373], ["O", 0.9532, 0.7184, 0.9378], ["N", 0.4184, 0.1634, 0.8616], ["N", 0.7838, 0.7479, 0.682], ["O", 0.4576, 0.468, 0.7451], ["N", 0.1776, 0.6587, 0.7705], ["N", 0.1069, 0.2801, 0.8451], ["O", 0.8744, 0.2715, 0.8389], ["Si", 0.8505, 0.7763, 0.7699], ["B", 0.3394, 0.1544, 0.9362], ["O", 0.9839, 0.3865, 0.7532], ["N", 0.3676, 0.5396, 0.871], ["N", 0.8275, 0.4926, 0.9136], ["O", 0.0322, 0.5531, 0.6489], ["N", 0.1048, 0.5951, 0.7088], ["Si", 0.7926, 0.7395, 0.8735], ["B", 0.7934, 0.4373, 0.9447], ["O", 0.247, 0.3365, 0.7819], ["N", 0.5442, 0.4821, 0.8373], ["N", 0.4498, 0.1565, 0.9156], ["N", 0.393, 0.2327, 0.9614], ["O", 0.8398, 0.9039, 0.7835], ["B", 0.5243, 0.3722, 0.9575], ["B", 0.8218, 0.8768, 0.6671], ["Si", 0.5287, 0.9007, 0.8286], ["O", 0.9429, 0.3084, 0.9233], ["O", 0.6391, 0.6311, 0.8871], ["B", 0.5169, 0.1402, 0.8448], ["O", 0.8097, 0.8901, 0.875], ["O", 0.1652, 0.731, 0.9243], ["O", 0.394, 0.8049, 0.8087], ["N", 0.3832, 0.4663, 0.6944], ["B", 0.2758, 0.0921, 0.8582], ["O", 0.5956, 0.2471, 0.6439], ["B", 0.8911, 0.2993, 0.9505], ["Si", 0.281, 0.6887, 0.9341], ["Si", 0.3236, 0.476, 0.6598], ["O", 0.8851, 0.8221, 0.7362], ["B", 0.56, 0.8594, 0.7351], ["N", 0.2585, 0.4899, 0.7409], ["B", 0.2323, 0.2084, 0.7815], ["Si", 0.68, 0.9919, 0.6881], ["N", 0.4303, 0.7663, 0.913], ["N", 0.36, 0.6302, 0.646], ["B", 0.8149, 0.6428, 0.6711], ["N", 0.6605, 0.3813, 0.9579], ["O", 0.9639, 0.7344, 0.7808], ["O", 0.6329, 0.79, 0.7288], ["N", 0.8084, 0.6826, 0.8378]]}, "definitions": "The barrier for holes is the channel's valence edge less the insulator's, and that for electrons is the insulator's conduction edge less the channel's. By our own rule, the glass's valence edge passes over one filled level for every 20 anions, which in oxides usually puts it 0.2 to 0.7 eV under the highest, and with nitrogen can put it further. Its conduction edge passes over up to as many empty levels that are spread over fewer than ten atoms.", "run_times": ["r²SCAN and HSE06 on the channel's crystal (4 atoms): 11 s on 16 vCPUs (Intel Xeon).", "melt, quench and vibrations of the glass with PET-MAD, 6 runs (126 atoms): 2,983 to 3,091 s each on 4 vCPUs (AMD EPYC).", "r²SCAN relaxation of the glass in the DFT code, 6 runs (126 atoms): 103 to 476 s each on 16 vCPUs (AMD EPYC).", "levels of the glass in the DFT code, once with HSE06 and twice with dielectric-dependent PBE0, 6 runs (126 atoms): 282 to 423 s each on 16 vCPUs (AMD EPYC, Intel Xeon).", "melt and quench of the insulator on the channel with PET-MAD, 10 runs (312 atoms): 1,019 to 1,693 s each on 16 vCPUs (AMD EPYC, Intel Xeon).", "r²SCAN relaxation of the stack in the DFT code, 10 runs (402 atoms): 353 to 1,371 s each on 16 vCPUs (AMD EPYC, Intel Xeon)."]}